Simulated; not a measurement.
{"formula": "KZnF3", "space_group": "Pm-3m", "property": "the elastic constants, and the bulk, shear and Young's moduli", "method": {"name": "small strains, starting from the crystal as relaxed in r²SCAN", "program": "our DFT code", "run_in": "r²SCAN", "as_run": ["Our DFT code strained the relaxed crystal, in r²SCAN."], "in_general": "The cell is strained slightly along each independent direction, its atoms are relaxed, and the elastic constants are read from the stresses, in the ground state's own method and magnetic order. The moduli are Hill's means for a dense polycrystal at 0 K. They say how a perfect crystal gives at first, and nothing of when it yields or breaks. Our DFT code, VASP or ABINIT gives the forces and stresses, and our own scripts fit the constants to them. Outside our DFT code they also relax the atoms, and they correct VASP's stress for its cutoff."}, "notes": ["Our DFT code strained the relaxed crystal, in r²SCAN."], "structure": {"cell": {"a": 4.046}, "sites": [["K", "1a", 0, 0, 0], ["Zn", "1b", 0.5, 0.5, 0.5], ["F", "3c", 0, 0.5, 0.5]], "relaxed_in": "r²SCAN", "starting_structure": "a measured one from the Crystallography Open Database"}, "values": {"bulk_modulus_in_GPa": 85, "shear_modulus_in_GPa": 40, "Young's_modulus_in_GPa": 103}, "notes_on_the_results": {"notes": ["Elastic constants in GPa (atoms relaxed under strains of about 1%): C₁₁ = 145, C₁₂ = 54.7, C₄₄ = 36.9.", "A polycrystal, by Hill's mean: bulk modulus 84.7 GPa, shear modulus 39.9 GPa, Young's modulus 103 GPa, Poisson's ratio 0.30."]}, "run_times": {"this_calculation": ["Our DFT code, r²SCAN relaxation in a fixed cell for the elastic constants, 2 runs (5 atoms, 256 k-points, 1 step): 6 s each on 4 vCPUs."]}}